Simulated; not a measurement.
{"formula": "Lu2Ge2O7", "space_group": "P4_12_12", "property": "electronic permittivity and Born charges", "method": {"name": "HSE06 perturbation theory, with the ions held, on the structure from r²SCAN", "program": "dft", "known_error": "In our tests of HSE06 on 19 crystals without moments, the electronic permittivity was typically 2% from the measured one, and at worst 35% too low."}, "notes": ["The indices and the reflectance, at normal incidence, hold well below the gap and above the vibrations, and the polarisability is by Clausius and Mossotti's relation. A single permittivity is a mean over directions, and the single index and the reflectance follow from the mean electronic permittivity. The principal indices are listed lowest first, and the birefringence is their spread.", "Tensors have x along a and y in the plane of a and b, and a Born tensor is that of the atom at its site's listed position, with a row for each direction of the field. An element's sites are numbered in the structure's order.", "The structure's stability wasn't tested in HSE06.", "The remaining notes are on the crystal's structure and ground state.", "A real form can lie above another if it is made at high pressure or temperature. DFT can also misrank two forms, as r²SCAN puts rutile above anatase, and hcp Co above bcc.", "The gap in r²SCAN is typically 20 to 30% too narrow, by our tests."], "values": {"electronic_permittivity": 3.38, "refractive_index": 1.84, "principal_refractive_indices": [1.832, 1.841, 1.841], "birefringence": 0.009, "reflectance_below_the_gap": 0.087, "electronic_polarisability_Å3_per_formula_unit": 14.6, "electronic_permittivity_tensor": [[3.39, 0, 0], [0, 3.39, 0], [0, 0, 3.36]], "born_charges_e": [{"site": "Lu", "mean": 3.76, "tensor": [[3.67, 0.24, 0.08], [0.05, 3.93, -0.12], [0.02, -0.02, 3.67]]}, {"site": "Ge", "mean": 3.44, "tensor": [[3.71, 0.03, -0.03], [-0.05, 2.98, 0.24], [-0.25, 0.01, 3.64]]}, {"site": "O1", "mean": -1.9, "tensor": [[-1.32, -0.08, -0.2], [-0.08, -1.32, 0.2], [-0.19, 0.19, -3.07]]}, {"site": "O2", "mean": -2.03, "tensor": [[-2.62, -0.32, -0.17], [-0.17, -2.06, 0.02], [-0.06, 0.07, -1.42]]}, {"site": "O3", "mean": -2.13, "tensor": [[-1.92, 0.28, -0.2], [0.45, -2.5, 0.08], [-0.23, 0.13, -1.97]]}, {"site": "O4", "mean": -2.09, "tensor": [[-1.19, 0.03, -0.02], [0.05, -2.68, 0.25], [-0.01, 0.26, -2.38]]}]}, "structure": {"cell": {"a": 6.725, "c": 12.236}, "sites": [["Lu", "8b", 0.1271, 0.3559, 0.1143], ["Ge", "8b", 0.101, 0.1497, 0.6322], ["O", "4a", 0.8045, 0.8045, 0], ["O", "8b", 0.0362, 0.0783, 0.8709], ["O", "8b", 0.0646, 0.6623, 0.1793], ["O", "8b", 0.1429, 0.3217, 0.2938]], "relaxed_in": "r²SCAN", "starting_structure": "a calculated one from the Materials Project"}, "ground_state": {"method": "r²SCAN", "program": "dft", "energy_above_hull_meV_per_atom": 18, "magnetic_order": "none"}, "notes_on_the_results": {"notes": ["The remaining notes are on the crystal's structure and ground state.", "The crystal lies 18 meV per atom above another structure of this formula, one built by analogy with a form of Ho₂Ge₂O₇, in space group Fd-3m."]}, "run_times": {"this_property": ["HSE06 single point (44 atoms, 8 k-points): 2.0 min on 16 vCPUs (AMD EPYC).", "HSE06 DFPT permittivity and Born charges with their ground state (44 atoms, 8 k-points): 15 min on 16 vCPUs (AMD EPYC).", "Together these used 4.5 vCPU-hours."]}}